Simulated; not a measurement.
{"formula": "PdHfF6", "space_group": "Fm-3m", "property": "magnetic ordering temperature, exchange couplings and magnons", "method": {"name": "r²SCAN fit to collinear orders' energies, with a classical Monte Carlo", "program": "The DFT code and UppASD 6.0.2", "known_error": "On insulators in our tests, it came within a quarter of the measured ordering temperature for 8 of 17, and was mostly too high."}, "notes": ["The couplings are from the energies of collinear orders, with the relaxed crystal held. 10 runs were made, in cells of up to 32 atoms. The k-meshes have 16 to 36 points.", "The Curie–Weiss temperature is much rougher than an ordering temperature, and can have the wrong sign where couplings compete.", "A coupling's neighbours are the number of such pairs that an atom of its first site has, on average.", "With the same couplings, quantum spins S would have mean-field and Curie–Weiss temperatures (S + 1)/S times as large as these classical ones.", "The values leave out spin–orbit coupling.", "The remaining notes are on the crystal's structure and ground state.", "With spin–orbit coupling a gap in r²SCAN is usually too narrow, so it needn't be nearer the real one than the gap without.", "r²SCAN can choose the wrong magnetic order, or give one to a crystal that really has none."], "caution": "Some of these results are doubtful; see the notes after them.", "structure": {"cell": {"a": 8.324}, "sites": [["Pd", "4a", 0, 0, 0], ["Hf", "4b", 0.5, 0.5, 0.5], ["F", "24e", 0.26, 0, 0]], "relaxed_in": "r²SCAN", "starting_structure": "a calculated one from the Open Quantum Materials Database"}, "values": {"neel_temperature_K": 33, "mean_field_temperature_K": 44, "curie_weiss_temperature_K": -45, "model_keeps_the_order": true, "magnon_bandwidth_meV": 12, "mean_spins_with_what_they_induce_μB": {"Pd": 2.0}, "chief_couplings": [{"pair": "Pd–Pd", "distance_Å": 5.89, "neighbours": 12, "spins": "half opposed", "J_meV": -0.01}, {"pair": "Pd–Pd", "distance_Å": 8.32, "neighbours": 6, "spins": "opposed", "J_meV": -1.91}]}, "ground_state": {"method": "r²SCAN", "program": "dft", "energy_above_hull_meV_per_atom": 44, "magnetic_order": "antiferromagnetic"}, "notes_on_the_results": {"notes": ["They are fitted to E = −Σ J e·e over pairs of unit vectors, so a positive J favours parallel spins. There are 2 couplings, out to 8.3 Å, which take in those of longer bonds. The fit misses the energies by 0.02 meV per spin, where those energies span 12 meV per spin.", "All of one atom's couplings add up to: Pd +11.4 meV. In such a sum each counts as positive where it favours this order. In the model, parallel spins lie 12 meV per spin above this order, with the structure held.", "In the model this order is stable against every small turn, so no spiral, canting or other order lies lower.", "The order's stiffness depends on distant couplings, which stand in for all longer ones, so the Monte Carlo's figure is rough.", "The magnons are from linear spin-wave theory without anisotropy, and long waves travel at 8.4 km/s. But the long waves depend too much on distant couplings for that to be given as a value.", "The remaining notes are on the crystal's structure and ground state.", "Another structure of this formula, one built by analogy in space group R-3, lies 8 meV per atom below the crystal.", "Without a U, the gap in r²SCAN of a compound with moments on an open d shell can be several times too narrow."]}, "run_times": {"this_property": ["r²SCAN single point, 8 runs (spin-polarised): from 13 s (16 atoms, 32 k-points) to 42 s (32 atoms, 16 k-points) on 4 vCPUs (AMD EPYC), summing to 3.1 min.", "r²SCAN single point, 2 runs (32 atoms, 16 k-points, spin-polarised): 10 to 11 s each on 16 vCPUs (AMD EPYC).", "UppASD, classical Heisenberg Monte Carlo temperature scan with the model's ground state and spin waves (2 spins and 18 couplings per cell, supercells of some thousands of spins): 23 s on 16 vCPUs (AMD EPYC).", "Together these used 24 vCPU-minutes."]}}